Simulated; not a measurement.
{"formula": "NaZnPO4", "space_group": "P2_1/c", "property": "point defect", "of": {"defect": "Cl on O's site", "site": ["O", "4e", 0.3055, 0.6441, 0.087]}, "method": {"name": "r²SCAN supercell at one k-point, searched from several starting structures in PBEsol, corrected for its size, and set against HSE06's band edges", "program": "VASP 6.6.1, with our DFT code for the band edges and the permittivity, and pydefect 0.10.1 for the correction"}, "notes": ["The remaining notes are on the crystal's structure and ground state.", "The gap in r²SCAN is typically 20 to 30% too narrow, by our tests."], "caution": "Some of these results are doubtful; see the notes after them.", "structure": {"cell": {"a": 5.201, "b": 9.957, "c": 8.991, "beta": 124.95}, "sites": [["Na", "4e", 0.2007, 0.1164, 0.4841], ["Zn", "4e", 0.3019, 0.6699, 0.5068], ["P", "4e", 0.4202, 0.0983, 0.2195], ["O", "4e", 0.1126, 0.1265, 0.202], ["O", "4e", 0.3055, 0.6441, 0.087], ["O", "4e", 0.4164, 0.1745, 0.0701], ["O", "4e", 0.4724, 0.553, 0.714]], "relaxed_in": "r²SCAN", "starting_structure": "a calculated one from the Materials Project"}, "values": {"host_band_gap_eV": 5.87, "stable_charges": [1, -1], "transition_levels": [{"charges": "+1/-1", "above_valence_band_eV": 3.7, "below_conduction_band_eV": 2.17}], "formation_energy_with_fermi_level_at_valence_band_top_eV": {"+1": -1.54, "0": 2.36, "-1": 5.86}, "formation_energy_with_fermi_level_in_mid_gap_eV": 1.4, "growth_for_these_energies": {"favours_the_defect": "most", "chemical_potentials_from_elements_at_0_K_eV": {"Cl": -1.89, "O": -3.22}, "in_equilibrium_with": ["solid Na₂Zn₅(PO₄)₄ from the Materials Project", "solid NaCl from the Materials Project", "solid ZnP₂ from the Materials Project", "solid Zn₂P₂O₇ from the Materials Project"]}, "capture_of_a_carrier": {"charge_before": -1, "captures": "hole", "zero_phonon_line_eV": 3.5, "relaxation_energy_eV": 1.78, "mean_phonon_energy_meV": 48, "huang_rhys_factor": null, "classical_barrier_to_nonradiative_capture_eV": 0.42, "emission_peak_if_radiative_eV": 1.72, "emission_width_at_300_K_eV": 0.8}}, "ground_state": {"method": "r²SCAN", "program": "our DFT code", "energy_above_hull_meV_per_atom": 0, "magnetic_order": "none"}, "notes_on_the_results": {"notes": ["Charges from +1 to −1 were calculated, in a supercell of 112 atoms whose images lie 12.4 Å apart. There, at one mean-value k-point, away from Γ, VASP relaxed 13 defect structures with PBEsol, and then, with r²SCAN, the best at each charge that the defect held. A relaxation stops, often at its first step in the second functional, once it is predicted to gain under 4 meV more in the first or 8 meV in the second, and that gain is counted. One that runs out of steps may have up to 50 meV left. The size correction (after Kumagai and Oba) uses a static permittivity of 4.7 to 5.8 by axis. Of three sites it is on the one that is lowest at a charge of +1, by 0.02 and 0.11 eV in PBEsol. Its other charges were started only there, and on another site its levels may differ. Of the four sites that O has, only three were calculated.", "Aligned by the mean electrostatic potential, HSE06's valence-band top lies 0.89 eV below r²SCAN's, and its conduction-band bottom 0.39 eV above r²SCAN's, whose gap is 4.58 eV with the supercell's settings. Unless it is said below, a deep level stays put while those edges move, so its depth changes by that edge's shift.", "The level (+1/−1) takes more than one electron at once (negative U), and there the charge 0 lies 0.20 eV higher.", "At a charge of +1, it has 1 P at 2.16 Å, 1 Zn at 2.51 Å and 3 Na at 2.70 to 3.04 Å, where O had 1 P at 1.56 Å, 1 Zn at 1.98 Å and 3 Na at 2.34 to 2.99 Å, and lies 0.4 Å off the site. At a charge of −1, it has 2 Zn at 2.46 to 3.13 Å and 4 Na at 2.67 to 3.24 Å, where O had 1 P at 1.56 Å, 1 Zn at 1.98 Å and 3 Na at 2.34 to 2.99 Å (of which 1 P is now 3.47 Å away), and lies 2.1 Å off the site.", "At a charge of −1 the defect can capture a hole from the valence-band top, which frees 3.50 eV. The atoms then move, by 9.1 amu^½ Å in mass-weighted distance, and give 1.78 eV to phonons, so the emission peaks at 1.72 eV. Of that relaxation, 0.37 eV is the correction for the cell's size, mostly for the ions' polarisation beyond it. The motion and its forces are only those within the cell. By the forces that set off that motion, the phonons' mean energy is 48 meV, and so the Huang–Rhys factor is 37. That makes the band 0.68 eV wide at half its height in the cold, and 0.80 eV at 300 K. The two states' parabolas cross 0.42 eV up, which is the classical barrier to capture without light. Any error in HSE06's gap passes into these energies. This capture is at the level (0/−1), 3.50 eV above the valence-band top and 2.37 eV below the conduction-band bottom. That isn't among the levels above, since the state at a charge of 0 misses being stable by 0.20 eV where it comes nearest. In that state, with one unpaired electron and 59% of the atoms' spin on one P and one O, it has 1 Zn at 2.31 Å and 3 Na at 2.66 to 2.89 Å, where O had 1 P at 1.56 Å, 1 Zn at 1.98 Å and 3 Na at 2.34 to 2.99 Å (of which 1 P is now 3.06 Å away), and lies 1.4 Å off the site. Stiff modes rule the phonons' mean energy, and far softer ones the atoms' motion, so that Huang–Rhys factor can't be trusted. The hole is taken from its band's edge, though by this method it first traps itself in this crystal, by 0.78 eV, which would lower the zero-phonon line by as much. In our tests in GaN, this method's emission peaks were 0.15 to 0.9 eV too low.", "Cl₂ and O₂ are taken as no richer than at 1000 K and 1 bar, and all else is at 0 K. With the Fermi level less than 1.54 eV above the valence-band top, or less than 0.01 eV below the conduction-band bottom, its energy is below zero, so it would form until it had pushed the Fermi level back.", "At a charge of −1 it has moved so far that it is really an interstitial beside a vacancy. Only the nearest neighbours are listed, so longer bonds may be left out. HSE06 often makes so wide a gap too narrow, by a few tenths of an eV or, in the widest, by over 2 eV, so levels may lie further from one edge or both than is given, and one just inside the true gap may be missed. The edges' error also passes into the formation energies of charged states, and of those with a shallow or localised carrier.", "Another form of this crystal is 1 meV per atom lower, so this one may be unstable to a distortion that this supercell can't hold."], "on_the_method": {"known_error": "Twenty donors' levels were 0.15 eV from measured ones on average, but the seven deeper than 0.1 eV were 0.4 off and the worst 1.4; formation energies were 0.5 eV off for Schottky and Frenkel pairs, nearly all in halides, and a like calculation of neutral oxygen vacancies was 0.8 eV off."}}, "run_times": {"this_property": ["Our DFT code, r²SCAN single point (28 atoms, 24 k-points): 13 s on 4 vCPUs (AMD EPYC).", "Our DFT code, HSE06 single point with band energies (28 atoms, 12 k-points, bands at 2 k-points): 97 s on 16 vCPUs (AMD EPYC).", "Our DFT code, r²SCAN single point with band energies (28 atoms, 72 k-points, bands at 4 k-points): 10 s on 16 vCPUs (AMD EPYC).", "Our DFT code, r²SCAN DFPT Γ-point phonons, permittivity and Born charges with their ground state (28 atoms, 24 k-points, further k-points of its own for the field's response): 45 s on 16 vCPUs (AMD EPYC).", "pydefect, finite-size charge corrections, 13 runs: 2 to 3 s each on 4 vCPUs (AMD EPYC), summing to 27 s.", "Its runs, timed or not, include those on the perfect crystal, and any on an element, but not those behind its hull of competing phases."]}}